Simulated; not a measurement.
{"material": "amorphous SiO₂/largely crystalline HfO₂ with an oxide layer of Ta", "family": "dipole layers between amorphous silica and largely crystalline hafnia", "design": {"dopant": "Ta", "codopant": null, "share": 50}, "added_cations_1e14_per_cm2": {"Ta": 7.26}, "method": "Learned potentials made this structure. NEP89 quenched the two films, and PET-MAD relaxed them, and then, with every mass set to 25 u, melted the middle of the stack at 5000 K, held it at 3200 K for 4.5 ps, cooled it to 1400 K in 9 ps and then to 100 K, and relaxed it. r²SCAN at 500 eV (PAW, Γ point, dipole correction) then relaxed it for up to 12 steps, towards 0.12 eV/Å. Atoms tagged 0 stayed where the potentials put them, and those tagged 2 moved as one body. The undoped stacks' and crystalline oxides' values were calculated beforehand in the DFT code, with the same PAW files. A threshold shift is the vacuum step of a blank, which is the same stack with a layer of HfO₂, less this stack's.", "check_against_measurements": "This method missed its check: for six elements, differences between mean shifts were 0.32 V off, where 0.25 was allowed and predicting no change gives 0.44. That supports a large change's direction, and not its size. The other quantities are unchecked.", "limits": "There is no silicon channel, gate metal or fixed charge, and the layer was put at the interface by hand. The potentials have no explicit long-range electrostatics. PET-MAD's energies favour large dipoles more than r²SCAN's do, so it probably exaggerates differences between layers. The slab's free faces can set its gap. The melt's height is fixed by an assumed volume for each oxide, which the added thickness mostly repeats.", "note": "This is one small glass. Its step scatters from glass to glass by 0.6 to 1.2 V, depending on the layer, so only the mean of many is a prediction. A state's shares are as the DFT code divides it among the atoms, and another division would give other shares.", "zero_of_the_shifts": "The blank only adds HfO₂ to HfO₂, which should shift nothing, yet its vacuum step lies 0.26 ± 0.05 V from that of the stack with no layer, for an unknown cause. So the zero of these shifts is unsure by about that much, and those from the blank were mostly more negative than the measured ones. This layer's mean shift is negative from the blank and positive from the stack with no layer, so the calculation doesn't show which way it moves a threshold.", "threshold_shift_of_all_cells_V": {"mean": -0.119, "standard_error": 0.067, "cells": 127, "mean_from_the_stack_with_no_layer": 0.142}, "r2SCAN": {"vacuum_step_hafnia_less_silica_eV": -1.996, "slab_gap_eV": 2.729, "highest_filled_state_shares": {"O": 0.96, "Si": 0.02, "Hf": 0.0, "Ta": 0.01}, "lowest_empty_state_shares": {"O": 0.33, "Si": 0.0, "Hf": 0.03, "Ta": 0.63}, "threshold_shift_V": 0.205, "largest_force_left_eV_per_angstrom": 0.091, "dopants": {"Ta": {"effective_coordination_number": 4.86, "oxygen_bond_angstrom": 1.927, "share_of_its_oxygens_on_Si": 0.3, "share_of_its_oxygens_on_Hf": 0.43}}, "Si_O_Si_bridges": 42, "oxygens_on_one_Si": 12, "O_O_bonds": 0}, "structure_from_the_learned_potentials": {"cell_angstrom": [10.5, 10.5, 30.0], "elements": "O O Si O Si O Si O O O O Si O Si O O Si O O O O O O Si O O O O Si O O O Si Si Si O O Si O O Si O Si O O Si Si O O Si O Si Si O Si Si O O O O O O O O O O O Si O O Si Si Hf O O Hf O Hf Hf O O O O O O Hf O Hf O O O O O Hf Hf O Hf Hf O O Hf Hf O O Hf Hf Hf O O Hf O Hf O O O O O O Hf Hf O O O Hf O Hf O O O O O O O O O O O O Hf O O O Hf Hf O Ta Ta O O O O O O O Ta O O O O O Ta O Ta O O O O O O Ta Ta Ta", "tags": "1110001100010010101011111100111101111010010011000101000010111001101101012222221122122222112122221221112112112121112222121212112111211111211211211111111111111111111111111111", "positions_angstrom": [[7.618, 2.822, 10.43], [3.379, 8.098, 11.143], [0.776, 7.356, 11.485], [10.055, 2.446, 9.1], [4.059, 4.326, 6.15], [10.076, 6.903, 7.942], [3.369, 6.462, 11.307], [7.849, 1.299, 12.506], [9.13, 8.247, 6.063], [6.52, 6.773, 7.905], [8.006, 0.011, 5.995], [4.575, 9.152, 10.834], [5.602, 4.932, 6.084], [1.937, 6.441, 5.842], [1.076, 7.625, 9.905], [5.473, 0.71, 6.732], [8.372, 7.733, 11.567], [7.048, 4.171, 8.137], [7.279, 6.941, 12.434], [9.766, 10.467, 7.848], [8.984, 0.32, 10.258], [4.534, 5.869, 12.225], [4.17, 0.119, 10.201], [3.249, 1.388, 9.671], [3.634, 2.98, 9.825], [0.88, 8.643, 12.487], [3.003, 5.303, 5.304], [2.064, 6.485, 7.467], [8.952, 0.285, 11.854], [6.087, 5.335, 14.422], [1.368, 4.319, 9.176], [3.463, 5.674, 9.907], [3.913, 1.186, 6.576], [0.89, 9.065, 14.032], [7.628, 4.271, 9.67], [5.324, 9.357, 12.264], [2.872, 4.79, 14.71], [9.46, 9.825, 6.358], [6.701, 5.257, 10.524], [7.665, 1.368, 8.19], [1.809, 9.397, 6.1], [8.037, 7.851, 9.977], [6.841, 5.403, 7.082], [6.835, 9.361, 8.108], [8.621, 9.236, 12.213], [10.492, 3.788, 9.839], [6.793, 7.977, 8.964], [0.389, 10.054, 5.574], [3.007, 0.001, 5.867], [5.32, 8.89, 13.805], [3.948, 2.685, 5.858], [3.007, 4.34, 9.135], [1.074, 7.456, 8.303], [0.328, 6.162, 5.537], [9.141, 1.09, 8.864], [9.542, 6.713, 6.415], [4.994, 3.045, 16.404], [3.537, 4.511, 7.631], [4.225, 7.706, 14.191], [5.818, 3.269, 12.336], [9.213, 4.763, 9.689], [3.166, 1.264, 8.022], [1.465, 8.93, 7.662], [0.334, 3.319, 11.363], [9.755, 6.879, 11.68], [2.218, 7.992, 5.338], [10.422, 0.834, 12.347], [7.349, 2.79, 12.055], [8.254, 5.712, 6.302], [1.933, 1.284, 10.67], [6.946, 0.243, 7.238], [1.013, 1.933, 11.854], [9.883, 8.886, 24.259], [2.879, 2.389, 22.69], [8.128, 4.793, 24.685], [8.132, 0.978, 23.17], [9.878, 2.391, 22.687], [4.63, 0.978, 23.173], [5.176, 5.217, 19.362], [4.623, 5.982, 16.495], [2.88, 7.636, 22.673], [1.131, 10.03, 24.69], [0.647, 7.148, 18.828], [8.134, 10.035, 24.691], [9.882, 5.109, 22.871], [6.382, 8.887, 24.262], [6.38, 10.363, 22.881], [1.133, 6.224, 23.153], [2.202, 3.612, 17.29], [2.927, 1.78, 15.699], [4.628, 10.034, 24.696], [9.802, 1.032, 18.585], [9.886, 7.637, 22.671], [2.882, 3.642, 24.271], [6.381, 3.645, 24.266], [8.129, 2.349, 24.642], [2.749, 0.124, 20.438], [9.88, 3.643, 24.269], [9.883, 10.363, 22.875], [6.804, 1.581, 18.687], [5.034, 8.91, 18.046], [10.022, 2.118, 20.451], [4.632, 2.347, 24.647], [4.712, 6.594, 21.051], [6.737, 7.93, 20.584], [1.131, 0.978, 23.169], [7.812, 10.437, 18.568], [1.326, 8.949, 20.73], [1.131, 7.588, 24.629], [10.111, 7.812, 20.57], [1.132, 4.787, 24.687], [1.242, 5.042, 18.537], [2.523, 1.298, 18.898], [3.508, 8.91, 19.496], [6.381, 5.11, 22.865], [8.134, 7.594, 24.624], [6.376, 2.389, 22.686], [2.883, 5.107, 22.873], [2.763, 7.279, 20.554], [8.132, 6.227, 23.151], [10.046, 5.027, 17.356], [4.633, 4.791, 24.687], [0.332, 2.077, 15.846], [2.881, 8.885, 24.261], [8.552, 9.033, 20.001], [8.266, 8.855, 15.655], [1.127, 2.344, 24.644], [5.803, 7.216, 18.934], [6.131, 9.672, 19.624], [8.122, 1.446, 20.941], [6.383, 7.64, 22.672], [4.481, 3.212, 19.055], [9.787, 8.994, 17.278], [6.311, 4.148, 20.515], [8.257, 6.682, 20.965], [2.094, 10.132, 14.229], [4.635, 7.593, 24.624], [4.788, 10.191, 14.662], [6.165, 2.216, 20.447], [2.881, 10.361, 22.877], [1.943, 6.278, 16.829], [4.526, 1.003, 21.021], [4.632, 6.226, 23.152], [1.12, 8.147, 17.106], [1.788, 2.43, 13.248], [6.334, 5.223, 12.49], [3.279, 10.38, 15.704], [5.482, 8.249, 9.869], [6.898, 9.098, 17.215], [0.277, 3.746, 19.729], [8.049, 4.118, 12.723], [8.402, 0.416, 16.419], [10.045, 9.683, 14.762], [6.784, 8.679, 14.422], [6.042, 4.525, 16.146], [6.521, 4.973, 17.879], [8.85, 6.898, 15.523], [1.872, 6.248, 11.962], [7.883, 3.961, 15.798], [1.507, 10.17, 16.882], [10.245, 0.574, 16.755], [1.333, 7.794, 15.015], [3.595, 2.314, 17.688], [3.071, 5.678, 19.287], [1.044, 1.058, 21.072], [0.244, 4.423, 14.661], [3.414, 8.505, 16.637], [4.338, 0.371, 17.354], [1.055, 6.306, 21.086], [1.73, 3.23, 14.921], [9.335, 5.103, 15.7], [3.254, 6.531, 15.404]]}, "structure_after_r2SCAN": {"cell_angstrom": [10.5, 10.5, 30.0], "elements": "O O Si O Si O Si O O O O Si O Si O O Si O O O O O O Si O O O O Si O O O Si Si Si O O Si O O Si O Si O O Si Si O O Si O Si Si O Si Si O O O O O O O O O O O Si O O Si Si Hf O O Hf O Hf Hf O O O O O O Hf O Hf O O O O O Hf Hf O Hf Hf O O Hf Hf O O Hf Hf Hf O O Hf O Hf O O O O O O Hf Hf O O O Hf O Hf O O O O O O O O O O O O Hf O O O Hf Hf O Ta Ta O O O O O O O Ta O O O O O Ta O Ta O O O O O O Ta Ta Ta", "tags": "1110001100010010101011111100111101111010010011000101000010111001101101012222221122122222112122221221112112112121112222121212112111211111211211211111111111111111111111111111", "positions_angstrom": [[7.62, 2.846, 10.443], [3.434, 8.109, 11.197], [0.827, 7.388, 11.477], [10.055, 2.446, 9.1], [4.059, 4.326, 6.15], [10.076, 6.903, 7.942], [3.401, 6.47, 11.319], [7.907, 1.339, 12.534], [9.13, 8.247, 6.063], [6.52, 6.773, 7.905], [8.006, 0.011, 5.995], [4.609, 9.164, 10.82], [5.602, 4.932, 6.084], [1.937, 6.441, 5.842], [1.122, 7.622, 9.898], [5.473, 0.71, 6.732], [8.416, 7.776, 11.562], [7.048, 4.171, 8.137], [7.318, 6.985, 12.425], [9.766, 10.467, 7.848], [8.979, 0.344, 10.266], [4.555, 5.88, 12.255], [4.174, 0.126, 10.204], [3.268, 1.398, 9.66], [3.668, 2.987, 9.821], [0.976, 8.715, 12.417], [3.003, 5.303, 5.304], [2.064, 6.485, 7.467], [8.996, 0.324, 11.859], [6.168, 5.46, 14.412], [1.386, 4.316, 9.183], [3.488, 5.673, 9.923], [3.913, 1.186, 6.576], [1.06, 9.179, 13.945], [7.636, 4.281, 9.662], [5.454, 9.401, 12.193], [3.076, 4.89, 14.667], [9.46, 9.825, 6.358], [6.71, 5.282, 10.514], [7.665, 1.368, 8.19], [1.809, 9.397, 6.1], [8.04, 7.871, 9.981], [6.841, 5.403, 7.082], [6.835, 9.361, 8.108], [8.678, 9.272, 12.214], [10.495, 3.796, 9.821], [6.793, 7.977, 8.964], [0.389, 10.054, 5.574], [3.007, 0.001, 5.867], [5.507, 9.011, 13.753], [3.948, 2.685, 5.858], [3.025, 4.345, 9.139], [1.074, 7.456, 8.303], [0.328, 6.162, 5.537], [9.141, 1.09, 8.864], [9.542, 6.713, 6.415], [5.278, 3.124, 16.33], [3.537, 4.511, 7.631], [4.461, 7.812, 14.186], [5.868, 3.305, 12.386], [9.217, 4.774, 9.668], [3.166, 1.264, 8.022], [1.465, 8.93, 7.662], [0.318, 3.345, 11.355], [9.803, 6.935, 11.689], [2.218, 7.992, 5.338], [10.472, 0.874, 12.334], [7.393, 2.823, 12.075], [8.254, 5.712, 6.302], [1.941, 1.315, 10.639], [6.946, 0.243, 7.238], [1.042, 1.979, 11.821], [10.15, 9.237, 24.174], [3.146, 2.74, 22.605], [8.395, 5.144, 24.6], [8.399, 1.33, 23.085], [10.144, 2.742, 22.602], [4.897, 1.33, 23.088], [5.39, 5.491, 19.214], [4.79, 6.031, 16.55], [3.146, 7.987, 22.588], [1.398, 10.382, 24.606], [0.844, 7.364, 18.723], [8.401, 10.386, 24.606], [10.148, 5.46, 22.786], [6.649, 9.238, 24.178], [6.647, 10.714, 22.796], [1.4, 6.575, 23.068], [2.439, 3.811, 17.25], [3.119, 1.967, 15.606], [4.895, 10.385, 24.611], [10.037, 1.259, 18.547], [10.153, 7.988, 22.586], [3.148, 3.993, 24.186], [6.647, 3.996, 24.182], [8.396, 2.7, 24.558], [3.002, 0.393, 20.383], [10.146, 3.994, 24.184], [10.149, 10.714, 22.79], [7.05, 1.854, 18.619], [5.248, 9.159, 17.947], [10.26, 2.394, 20.388], [4.899, 2.698, 24.562], [4.986, 6.908, 20.953], [6.965, 8.181, 20.482], [1.398, 1.329, 23.084], [8.021, 10.688, 18.493], [1.563, 9.238, 20.612], [1.398, 7.939, 24.544], [10.354, 8.093, 20.462], [1.398, 5.138, 24.602], [1.483, 5.262, 18.448], [2.778, 1.487, 18.803], [3.777, 9.187, 19.44], [6.648, 5.461, 22.78], [8.401, 7.945, 24.54], [6.643, 2.74, 22.601], [3.15, 5.458, 22.788], [3.023, 7.565, 20.471], [8.399, 6.578, 23.066], [10.299, 5.208, 17.246], [4.899, 5.142, 24.602], [0.536, 2.285, 15.807], [3.148, 9.236, 24.176], [8.781, 9.304, 19.909], [8.474, 9.053, 15.584], [1.394, 2.695, 24.559], [6.051, 7.461, 18.81], [6.355, 9.915, 19.536], [8.362, 1.761, 20.879], [6.65, 7.991, 22.588], [4.704, 3.458, 18.952], [10.005, 9.219, 17.212], [6.506, 4.463, 20.415], [8.515, 6.975, 20.891], [2.285, 10.235, 14.125], [4.902, 7.944, 24.54], [4.962, 10.342, 14.552], [6.402, 2.528, 20.362], [3.148, 10.712, 22.792], [2.165, 6.458, 16.756], [4.782, 1.309, 20.939], [4.898, 6.577, 23.067], [1.329, 8.334, 16.985], [1.885, 2.508, 13.162], [6.377, 5.264, 12.463], [3.461, 10.564, 15.602], [5.465, 8.234, 9.84], [7.118, 9.345, 17.143], [0.499, 4.01, 19.654], [8.092, 4.17, 12.702], [8.634, 0.63, 16.343], [10.224, 9.805, 14.668], [6.968, 8.832, 14.382], [6.305, 4.621, 16.1], [6.801, 5.164, 17.796], [9.05, 7.088, 15.473], [1.903, 6.269, 11.971], [8.137, 4.11, 15.702], [1.713, 10.357, 16.772], [10.456, 0.779, 16.737], [1.51, 7.921, 14.937], [3.83, 2.525, 17.598], [3.293, 5.956, 19.218], [1.316, 1.376, 20.992], [0.434, 4.596, 14.53], [3.614, 8.685, 16.572], [4.558, 0.564, 17.231], [1.311, 6.628, 21.016], [1.89, 3.369, 14.802], [9.56, 5.294, 15.607], [3.508, 6.616, 15.378]]}, "run_times": ["melt and quench of 2 cells with the learned potential PET-MAD, 64 runs (172 atoms): 2,169 to 5,211 s each on 4 vCPUs (AMD EPYC, Intel Xeon).", "r²SCAN relaxation, 128 runs (172 atoms): 123 to 933 s each on 16 vCPUs (AMD EPYC, Intel Xeon).", "HSE06 single point, 4 runs (172 atoms): 501 to 856 s each on 16 vCPUs (AMD EPYC, Intel Xeon)."]}